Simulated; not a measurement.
{"molecule": "GeH2(NMe2)2", "what": "How bis(dimethylamino)germane ionises, takes up an electron and breaks into ions, in the gas", "formula": "C4H14GeN2", "ligands": {"NMe2": "dimethylamido"}, "about": "Each species is calculated as one molecule in vacuum, in its lowest form found. Molecules are chosen to fill series, and some have never been made.", "series": ["The ions of MH2(NMe2)2, in the gas", "The ions of GeH2X2, in the gas", "The ions of GeHₙ(NMe2)2, in the gas", "The ions of GeH₄₋ₙ(NMe2)ₙ, in the gas", "The ions of GeH2(NMe2)ₙ, in the gas", "Ions by the loss of H from MH2(NMe2)2, in the gas", "Ions by the loss of H from GeH2X2, in the gas", "Ions by the loss of H from GeH₄₋ₙ(NMe2)ₙ, in the gas", "Ions by the loss of H from GeH2(NMe2)ₙ, in the gas", "Ions by the loss of NMe2 from MH2(NMe2)2, in the gas", "Ions by the loss of X from GeH2X2, in the gas", "Ions by the loss of NMe2 from GeHₙ(NMe2)2, in the gas", "Ions by the loss of NMe2 from GeH₄₋ₙ(NMe2)ₙ, in the gas"], "method": {"program": "PySCF 2.15.1, with density fitting. Our own code converges most of its orbitals, by direct minimisation, moves the atoms, and does some of its sums in a faster order.", "structures": "Relaxed in ωB97X-D3(BJ) and def2-TZVP (def2-SVP on C and H past 12 atoms), with core potentials beyond Kr, and with diffuse s and p functions for an anion. Differences of its forces gave the harmonic vibrations. Hirshfeld's charges and spins rest on spherical, spin-restricted Hartree–Fock atoms in their ground configurations, with fractional fillings.", "search": "A neutral's shapes, conformers and spins were searched with the learned potential OrbMol-v2, and then with DFT. Each ion was relaxed in its likely spins, first in def2-SVP, from the neutral's structure, from forms that the potential proposed and, with up to 8 atoms, from stretched and bent ones. NMe2⁺ also started with a hydrogen moved on to the radical's N, O or S. An ion is given in the lowest form that any start reached, even if its bonds changed. Other isomers weren't searched for, and may lie lower.", "energies": "Differences of single points on those structures, with all electrons and scalar relativity (X2C), in x2c-TZVPPall with diffuse s, p and d functions (on H, x2c-TZVPall with a diffuse s). Each electronic state is the lowest found in ωB97X-D3(BJ), and the other methods start from it. Open shells are unrestricted, and so is a singlet where that was found to lower it. The main method is ωB97M-V, whose VV10 term is added after convergence, and B2GP-PLYP is a double hybrid. Each species has the spin that is lowest in ωB97M-V, unless all three other functionals put another lower. PBE0, and r²SCAN more so, tend to spread a hole or an extra electron too widely, which makes such ions too stable. An anion counts only if it holds its electron, in ωB97M-V and at its own structure, since the energy of one that doesn't depends on the basis.", "CCSD(T)": "On BHandHLYP's determinant of the same state, in x2c-QZVPPall with diffuse s to f functions (on H, x2c-TZVPPall with diffuse s and p). The empty orbitals are cut to the natural ones with fillings over about 10⁻⁴, and MP2 adds the rest. The valence is correlated, with the outer core of groups 1 to 12 and the filled d shell of groups 13 and 14. It isn't extrapolated to a complete basis.", "shared_terms": "Every method's value includes the same spin–orbit shift, from two-component X2C with Boettger's screening, in a split-valence basis, with 30% exact and 70% non-collinear Slater exchange, whose spin part is scaled where a transition metal's spin would otherwise change. In tests that scaling itself lowered a state by up to 0.14 eV (2% of an ionisation energy), and which states had it isn't recorded. The shift can also miss much of a degenerate level's lowering, which matters most in small radicals of heavy metals. Adiabatic values and thresholds are for 0 K, with the same unscaled zero-point energies. Vertical ones have none. An affinity is positive where the anion lies below the neutral.", "neutrals_whose_search_was_refined_in_PBE0-D3(BJ)_in_dft": ["GeH2(NMe2)2", "GeH(NMe2)2", "GeH2(NMe2)", "NMe2"]}, "checks_against_measurements": ["On 58 measured vertical ionisation energies of main-group molecules (all closed-shell, and mostly halides, hydrides and organics), ωB97M-V is off by a mean of 0.14 eV (1.3%), which passes the limit of 3% that was set beforehand, as do its trends. It had no case like this one, so this counts as unchecked.", "On 34 measured adiabatic ionisation energies of main-group molecules (mostly small hydrides, halides and alkyls, and none of Ga, In, Sn or Zn), ωB97M-V is off by a mean of 0.16 eV (1.6%), which passes the limit of 3% that was set beforehand, as do its trends. It had no case like this one, so this counts as unchecked.", "On 16 measured thresholds of dissociative ionisation (of halomethanes, three hydrides and three carbonyls), ωB97M-V is off by a mean of 0.25 eV (2.1%), which passes the limit of 3% that was set beforehand, as do its trends. It had no case like this one, so this counts as unchecked.", "Vertical affinities and the other thresholds have no check of their own."], "check_of_the_search": "120 of these molecules, of up to 25 atoms, were drawn at random and calculated again from other starts, with twice the search. Of 63 main-group ones, 59 kept their ionisation energies and adiabatic affinity within 0.05 eV (about 0.5% of an ionisation energy), and in 1 a value changed by over 0.2 eV or only one search found the ion. Of 57 with a transition metal, 54 kept their ionisation energies and adiabatic affinity within 0.05 eV (about 0.5% of an ionisation energy), and in none a value changed by over 0.2 eV or only one search found the ion.", "check_in_a_second_code": "Psi4 1.11 repeated ωB97M-V's single points for 56 small molecules drawn at random, from its own first guess and with no search for the electronic state. Of 99 adiabatic ionisation energies and affinities, 88 agree within 0.02 eV (about 0.2% of an ionisation energy, or 1% of an affinity), and 9 differ by over 0.1 eV. In 8 of those Psi4's total energies are the higher, as they would be if it stopped in a higher state. The median difference is 0.3 meV. ", "ionisation": {"vertical_ionisation_energy": {"eV": {"ωB97M-V": 8.11, "PBE0-D3(BJ)": 7.7, "r²SCAN-D4": 7.44, "B2GP-PLYP-D3(BJ)": 8.1, "CCSD(T)": 8.16}, "agreement": "They agree on its sign, and span 0.72 eV (9% of ωB97M-V's).", "of_which_eV": {"spin–orbit": 0.0}}, "adiabatic_ionisation_energy": {"eV": {"ωB97M-V": 7.42, "PBE0-D3(BJ)": 7.28, "r²SCAN-D4": 7.19, "B2GP-PLYP-D3(BJ)": 7.4, "CCSD(T)": 7.51}, "agreement": "They agree on its sign, and span 0.32 eV (4% of ωB97M-V's).", "of_which_eV": {"zero-point": -0.03, "spin–orbit": 0.0}}, "the_ion's_relaxation_from_the_neutral's_structure_in_ωB97M-V_eV": -0.65, "the_orbital_that_is_emptied_in_ωB97M-V": {"percent_on": {"N 2p": 72, "H 1s": 22}, "rms_radius_Å": 1.8, "without_that_electron_it_is_a": "doublet"}}, "attachment": {"notes": ["At the neutral's structure, GeH2(NMe2)2⁻ isn't bound in these calculations, so no vertical affinity is given.", "No form of GeH2(NMe2)2⁻ was found that holds its electron and lies less than 1 eV above GeH2(NMe2)2, in ωB97X-D3(BJ) and without zero-point energy."]}, "breaking": {"a_threshold_is": "The least energy that an electron has to bring, for two parts at rest in their lowest forms. An ion can appear later than that, since no barrier or rate of breaking is calculated, and attachment happens only at the molecule's resonances, which aren't calculated either. A negative threshold means that the step gives out energy. To break a bond into neutrals or an ion pair, an electron usually has to excite the molecule first, which can take several eV more than the energy given. Only the breaks that are listed were calculated, and another, such as one within a ligand or the loss of H2 or HX, may need less.", "breaks": [{"parts": [{"species": "GeH(NMe2)2", "name": "bis(dimethylamido)hydridogermanium", "spins": {"GeH(NMe2)2": "doublet", "GeH(NMe2)2⁺": "singlet", "GeH(NMe2)2⁻": "singlet"}, "in_ωB97M-V_eV": {"adiabatic ionisation energy": 5.85, "adiabatic electron affinity": 1.69}}, {"species": "H", "name": "hydrogen atom", "spins": {"H": "doublet", "H⁺": "singlet", "H⁻": "singlet"}, "in_ωB97M-V_eV": {"adiabatic ionisation energy": 13.45, "adiabatic electron affinity": 0.76}}], "thresholds": [{"bond dissociation energy at 0 K": "GeH2(NMe2)2 → GeH(NMe2)2 + H", "eV": {"ωB97M-V": 3.4, "PBE0-D3(BJ)": 3.25, "r²SCAN-D4": 3.2, "B2GP-PLYP-D3(BJ)": 3.35, "CCSD(T)": 3.47}, "agreement": "They agree on its sign, and span 0.27 eV (8% of ωB97M-V's).", "of_which_eV": {"zero-point": -0.25, "spin–orbit": 0.0}}, {"dissociative ionisation": "e⁻ + GeH2(NMe2)2 → GeH(NMe2)2⁺ + H + 2 e⁻", "eV": {"ωB97M-V": 9.25, "PBE0-D3(BJ)": 9.13, "r²SCAN-D4": 9.16, "B2GP-PLYP-D3(BJ)": 9.09, "CCSD(T)": 9.22}, "agreement": "They agree on its sign, and span 0.16 eV (2% of ωB97M-V's).", "of_which_eV": {"zero-point": -0.16, "spin–orbit": 0.0}, "dissociation_energy_of_GeH2(NMe2)2⁺_into_these_in_ωB97M-V_eV": 1.83}, {"dissociative ionisation": "e⁻ + GeH2(NMe2)2 → GeH(NMe2)2 + H⁺ + 2 e⁻", "eV": {"ωB97M-V": 16.85, "PBE0-D3(BJ)": 16.89, "r²SCAN-D4": 16.8, "B2GP-PLYP-D3(BJ)": 16.93, "CCSD(T)": 17.07}, "agreement": "They agree on its sign, and span 0.27 eV (2% of ωB97M-V's).", "of_which_eV": {"zero-point": -0.25, "spin–orbit": 0.0}, "dissociation_energy_of_GeH2(NMe2)2⁺_into_these_in_ωB97M-V_eV": 9.43}, {"dissociative attachment": "e⁻ + GeH2(NMe2)2 → GeH(NMe2)2⁻ + H", "eV": {"ωB97M-V": 1.71, "PBE0-D3(BJ)": 1.71, "r²SCAN-D4": 1.68, "B2GP-PLYP-D3(BJ)": 1.77, "CCSD(T)": 1.79}, "agreement": "They agree on its sign, and span 0.11 eV (6% of ωB97M-V's).", "of_which_eV": {"zero-point": -0.33, "spin–orbit": 0.0}}, {"dissociative attachment": "e⁻ + GeH2(NMe2)2 → GeH(NMe2)2 + H⁻", "eV": {"ωB97M-V": 2.64, "PBE0-D3(BJ)": 2.67, "r²SCAN-D4": 2.52, "B2GP-PLYP-D3(BJ)": 2.84, "CCSD(T)": 2.75}, "agreement": "They agree on its sign, and span 0.32 eV (12% of ωB97M-V's).", "of_which_eV": {"zero-point": -0.25, "spin–orbit": 0.0}}, {"ion pair": "e⁻ + GeH2(NMe2)2 → GeH(NMe2)2⁺ + H⁻ + e⁻", "eV": {"ωB97M-V": 8.49, "PBE0-D3(BJ)": 8.55, "r²SCAN-D4": 8.48, "B2GP-PLYP-D3(BJ)": 8.59, "CCSD(T)": 8.5}, "agreement": "They agree on its sign, and span 0.11 eV (1% of ωB97M-V's).", "of_which_eV": {"zero-point": -0.16, "spin–orbit": 0.0}}]}, {"parts": [{"species": "GeH2(NMe2)", "name": "(dimethylamido)dihydridogermanium", "spins": {"GeH2(NMe2)": "doublet", "GeH2(NMe2)⁺": "singlet", "GeH2(NMe2)⁻": "singlet"}, "in_ωB97M-V_eV": {"adiabatic ionisation energy": 6.45, "adiabatic electron affinity": 1.55}}, {"species": "NMe2", "name": "dimethylaminyl radical", "spins": {"NMe2": "doublet", "NMe2⁺": "singlet", "NMe2⁻": "singlet"}, "in_ωB97M-V_eV": {"adiabatic ionisation energy, to NMe2⁺ (rearranged)": 5.76, "adiabatic electron affinity": 0.47}, "notes": ["NMe2⁺ has 1 stretched or broken C–H bond (1.97 Å) and 1 new N–H contact at a bonding distance (1.02 Å).", "In the search's def2-SVP, the lowest form with the neutral's bonds is a triplet 3.2 eV higher, which may not be a minimum."]}], "thresholds": [{"bond dissociation energy at 0 K": "GeH2(NMe2)2 → GeH2(NMe2) + NMe2", "eV": {"ωB97M-V": 2.96, "PBE0-D3(BJ)": 2.82, "r²SCAN-D4": 2.64, "B2GP-PLYP-D3(BJ)": 3.03, "CCSD(T)": 3.1}, "agreement": "They agree on its sign, and span 0.46 eV (16% of ωB97M-V's).", "of_which_eV": {"zero-point": -0.17, "spin–orbit": 0.0}}, {"dissociative ionisation": "e⁻ + GeH2(NMe2)2 → GeH2(NMe2)⁺ + NMe2 + 2 e⁻", "eV": {"ωB97M-V": 9.42, "PBE0-D3(BJ)": 9.32, "r²SCAN-D4": 9.21, "B2GP-PLYP-D3(BJ)": 9.39, "CCSD(T)": 9.48}, "agreement": "They agree on its sign, and span 0.27 eV (3% of ωB97M-V's).", "of_which_eV": {"zero-point": -0.11, "spin–orbit": 0.0}, "dissociation_energy_of_GeH2(NMe2)2⁺_into_these_in_ωB97M-V_eV": 1.99}, {"dissociative ionisation": "e⁻ + GeH2(NMe2)2 → GeH2(NMe2) + NMe2⁺ (rearranged) + 2 e⁻", "eV": {"ωB97M-V": 8.72, "PBE0-D3(BJ)": 8.71, "r²SCAN-D4": 8.63, "B2GP-PLYP-D3(BJ)": 8.76, "CCSD(T)": 8.84}, "agreement": "They agree on its sign, and span 0.21 eV (2% of ωB97M-V's).", "of_which_eV": {"zero-point": -0.02, "spin–orbit": 0.0}, "dissociation_energy_of_GeH2(NMe2)2⁺_into_these_in_ωB97M-V_eV": 1.3}, {"dissociative attachment": "e⁻ + GeH2(NMe2)2 → GeH2(NMe2)⁻ + NMe2", "eV": {"ωB97M-V": 1.41, "PBE0-D3(BJ)": 1.39, "r²SCAN-D4": 1.21, "B2GP-PLYP-D3(BJ)": 1.59, "CCSD(T)": 1.56}, "agreement": "They agree on its sign, and span 0.38 eV (27% of ωB97M-V's).", "of_which_eV": {"zero-point": -0.25, "spin–orbit": 0.0}}, {"dissociative attachment": "e⁻ + GeH2(NMe2)2 → GeH2(NMe2) + NMe2⁻", "eV": {"ωB97M-V": 2.5, "PBE0-D3(BJ)": 2.42, "r²SCAN-D4": 2.24, "B2GP-PLYP-D3(BJ)": 2.57, "CCSD(T)": 2.59}, "agreement": "They agree on its sign, and span 0.35 eV (14% of ωB97M-V's).", "of_which_eV": {"zero-point": -0.25, "spin–orbit": 0.0}}, {"ion pair": "e⁻ + GeH2(NMe2)2 → GeH2(NMe2)⁻ + NMe2⁺ (rearranged) + e⁻", "eV": {"ωB97M-V": 7.17, "PBE0-D3(BJ)": 7.28, "r²SCAN-D4": 7.21, "B2GP-PLYP-D3(BJ)": 7.32, "CCSD(T)": 7.29}, "agreement": "They agree on its sign, and span 0.15 eV (2% of ωB97M-V's).", "of_which_eV": {"zero-point": -0.1, "spin–orbit": 0.0}}]}], "notes": ["In ωB97M-V the lowest dissociative ionisation here is e⁻ + GeH2(NMe2)2 → GeH2(NMe2) + NMe2⁺ (rearranged) + 2 e⁻, at 8.72 eV. It's the lowest in the other methods too.", "Of the thresholds given, the lowest whose ion keeps its own bonds is e⁻ + GeH2(NMe2)2 → GeH(NMe2)2⁺ + H + 2 e⁻, at 9.25 eV.", "In ωB97M-V the lowest dissociative attachment here is e⁻ + GeH2(NMe2)2 → GeH2(NMe2)⁻ + NMe2, at 1.41 eV. It's the lowest in the other methods too."]}, "structures": [{"species": "GeH2(NMe2)2", "spin": "singlet", "in_ωB97X-D3(BJ)": {"parts": [{"part": "Ge", "count": 1, "Hirshfeld_charge_e": 0.41}, {"part": "H", "count": 2, "distances_Å": {"Ge–H": 1.547}, "Hirshfeld_charge_e": -0.07}, {"part": "NMe2", "count": 2, "distances_Å": {"Ge–N": 1.829}, "Hirshfeld_charge_e": -0.13}], "angles_degrees": {"H–Ge–H": [111], "H–Ge–N": [105, 115], "N–Ge–N": [106]}, "zero_point_energy_eV": 4.935, "atoms_Å": "Ge 0.000 0.000 0.000; H -1.413 0.505 -0.378; H 0.943 1.191 0.294; C 0.180 -0.421 2.791; N 0.075 -1.055 1.492; C -0.739 -2.256 1.499; H -0.802 -0.117 3.211; H 0.647 -1.112 3.518; H 0.816 0.476 2.731; H -0.772 -2.693 0.489; H -1.782 -2.070 1.831; H -0.304 -3.011 2.179; C 1.829 -1.687 -1.302; N 0.515 -1.075 -1.387; C 0.135 -0.708 -2.736; H 1.859 -2.617 -1.899; H 2.638 -1.025 -1.675; H 2.053 -1.950 -0.257; H 0.833 0.016 -3.205; H 0.106 -1.603 -3.384; H -0.872 -0.261 -2.743"}}, {"species": "GeH2(NMe2)2⁺", "spin": "doublet", "⟨S²⟩_in_ωB97M-V": 0.75, "starts_relaxed": {"by the learned potential": 28, "by DFT": 3}, "in_ωB97X-D3(BJ)": {"parts": [{"part": "Ge", "count": 1, "Hirshfeld_charge_e": 0.5, "Hirshfeld_spin": 0.03}, {"part": "H", "count": 2, "distances_Å": {"Ge–H": 1.525}, "Hirshfeld_charge_e": -0.01, "Hirshfeld_spin": 0.01}, {"part": "NMe2", "count": 1, "distances_Å": {"Ge–N": 2.002}, "Hirshfeld_charge_e": 0.49, "Hirshfeld_spin": 0.95}, {"part": "NMe2", "count": 1, "distances_Å": {"Ge–N": 1.77}, "Hirshfeld_charge_e": 0.04, "Hirshfeld_spin": -0.01}], "angles_degrees": {"H–Ge–H": [119], "H–Ge–N": [99, 115], "N–Ge–N": [107]}, "zero_point_energy_eV": 4.906, "atoms_Å": "Ge 0.000 0.000 0.000; H -1.090 1.062 -0.097; H 1.309 0.360 0.695; C -1.016 -0.614 2.751; N -0.808 -1.145 1.429; C -1.210 -2.502 1.179; H -2.058 -0.790 3.071; H -0.359 -1.149 3.462; H -0.787 0.460 2.783; H -0.854 -2.828 0.194; H -2.315 -2.557 1.207; H -0.830 -3.165 1.976; C 1.393 -1.772 -1.719; N 0.180 -1.010 -1.443; C -0.860 -1.109 -2.462; H 1.183 -2.854 -1.766; H 1.832 -1.467 -2.684; H 2.148 -1.603 -0.936; H -0.472 -0.793 -3.444; H -1.227 -2.146 -2.557; H -1.716 -0.464 -2.213"}}], "run_times": ["ωB97X-D3(BJ) relaxations of a neutral species, with its vibrations, and its single points in four functionals and with spin–orbit coupling, and its ions at that structure, its Hartree–Fock orbitals and its dipole in small fields, in PySCF, 2 runs (20 to 21 atoms): 1,040 to 1,585 s each on 8 vCPUs (AMD EPYC).", "CCSD(T) in a quadruple-zeta basis, in PySCF, 9 runs (20 to 21 atoms): 717 to 12,252 s each on 32 vCPUs (AMD EPYC, Intel Xeon).", "search over the ions' shapes, conformers and spins, with the learned potential OrbMol-v2, 4 runs (9 to 21 atoms): 43 to 130 s each on 4 vCPUs (AMD EPYC, Intel Xeon).", "ωB97X-D3(BJ) relaxations of a cation, with its vibrations, and its single points in four functionals and with spin–orbit coupling, in PySCF, 2 runs (20 to 21 atoms): 1,137 to 1,578 s each on 8 vCPUs (AMD EPYC, Intel Xeon).", "ωB97X-D3(BJ) relaxations of an anion, in PySCF (21 atoms): 585 s on 8 vCPUs (Intel Xeon).", "ωB97X-D3(BJ) relaxations of an anion, with its vibrations, and its single points in four functionals and with spin–orbit coupling, in PySCF (20 atoms): 1,192 s on 8 vCPUs (AMD EPYC).", "ωB97X-D3(BJ) relaxations of a neutral species, with its vibrations, and its single points in four functionals and with spin–orbit coupling, and its ions at that structure, its Hartree–Fock orbitals and its dipole in small fields, in PySCF, 3 runs (1 to 12 atoms): 6 to 2,071 s each on 4 vCPUs (AMD EPYC, Intel Xeon).", "CCSD(T) in a quadruple-zeta basis, in PySCF, 6 runs (1 to 9 atoms): 4 to 250 s each on 4 vCPUs (AMD EPYC, Intel Xeon).", "ωB97X-D3(BJ) relaxations of a cation, with its vibrations, and its single points in four functionals and with spin–orbit coupling, in PySCF, 3 runs (1 to 12 atoms): 4 to 598 s each on 4 vCPUs (AMD EPYC, Intel Xeon).", "ωB97X-D3(BJ) relaxations of an anion, with its vibrations, and its single points in four functionals and with spin–orbit coupling, in PySCF, 3 runs (1 to 12 atoms): 4 to 1,283 s each on 4 vCPUs (AMD EPYC).", "CCSD(T) in a quadruple-zeta basis, in PySCF, 6 runs (12 atoms): 103 to 844 s each on 16 vCPUs (AMD EPYC, Intel Xeon)."]}